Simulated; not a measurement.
{"formula": "Hg(NH2)Cl", "space_group": "Pmma", "property": "spin–orbit splittings at the band edges", "method": {"name": "r²SCAN with spin–orbit coupling", "program": "dft", "known_error": "In our tests on 11 semiconductors with no atom heavier than tellurium, r²SCAN's split-off energies were typically 5% under the measured ones (in Carrier and Wei, arXiv:cond-mat/0403409), while its gaps are usually too narrow, and its spin splittings have had only one test against measurement (Sakano et al., arXiv:1205.3005)."}, "notes": ["The bands, and so the gap, were made self-consistent with spin–orbit coupling, with no atom moved.", "The crystal has an inversion, which with time reversal keeps every level twofold, so no band's spins are split.", "Coordinates of k are in the reciprocal axes of the conventional cell.", "The remaining notes are on the crystal's structure and ground state.", "The gap in r²SCAN+rVV10 is typically 20 to 30% too narrow, by our tests."], "structure": {"cell": {"a": 6.742, "b": 4.363, "c": 5.079}, "sites": [["Hg", "2a", 0, 0, 0], ["N", "2e", 0.25, 0, 0.2395], ["H", "4k", 0.25, 0.1875, 0.3613], ["Cl", "2f", 0.25, 0.5, 0.7226]], "relaxed_in": "r²SCAN+rVV10", "starting_structure": "a calculated one from the Materials Project"}, "values": {"r²SCAN_gap_without_the_coupling_eV": 2.98, "r²SCAN_gap_with_the_coupling_eV": 2.96, "valence_top_at": "zone-boundary point k = (0, 0.5, 0.5)", "conduction_bottom_at": "Γ", "valence_spin_splitting_meV": 0, "valence_spin_splitting_coefficient_α_eV_Å": 0, "conduction_spin_splitting_meV": 0, "conduction_spin_splitting_coefficient_α_eV_Å": 0}, "ground_state": {"method": "r²SCAN+rVV10", "program": "dft", "energy_above_hull_meV_per_atom": 124, "magnetic_order": "none"}, "notes_on_the_results": {"notes": ["Without the coupling, neither edge is a threefold level that lies clear of the other bands, so no split-off energy is given."]}, "run_times": {"this_property": ["r²SCAN single point, 2 runs (10 atoms): 8 s (72 k-points) and 14 s (240 k-points) on 4 vCPUs (Intel Xeon).", "r²SCAN single point with band energies, 2 runs (10 atoms, 72 k-points): 6 s (bands at 16 k-points) and 16 s (bands at 103 k-points) on 4 vCPUs.", "r²SCAN+SOC single point with band energies (10 atoms, 72 k-points, with a search for the band edges over many further k-points): 8 s on 16 vCPUs (AMD EPYC).", "Together these used 5.1 vCPU-minutes."]}}